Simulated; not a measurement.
{"formula": "CdSe", "space_group": "F-43m", "property": "the elastic constants, and the bulk, shear and Young's moduli", "method": {"name": "small strains, starting from the crystal as relaxed in revTPSS", "program": "VASP 6.6.1", "run_in": "revTPSS", "as_run": ["VASP strained the relaxed crystal, in revTPSS."], "in_general": "The cell is strained slightly along each independent direction, its atoms are relaxed, and the elastic constants are read from the stresses, in the ground state's own method and magnetic order. The moduli are Hill's means for a dense polycrystal at 0 K. They say how a perfect crystal gives at first, and nothing of when it yields or breaks. Our DFT code, VASP or ABINIT gives the forces and stresses, and our own scripts fit the constants to them. Outside our DFT code they also relax the atoms, and they correct VASP's stress for its cutoff."}, "notes": ["VASP strained the relaxed crystal, in revTPSS."], "structure": {"cell": {"a": 6.143}, "sites": [["Cd", "4a", 0, 0, 0], ["Se", "4c", 0.25, 0.25, 0.25]], "relaxed_in": "revTPSS", "starting_structure": "a calculated one from the Materials Project"}, "values": {"bulk_modulus_in_GPa": 48, "shear_modulus_in_GPa": 14, "Young's_modulus_in_GPa": 38}, "notes_on_the_results": {"notes": ["Elastic constants in GPa (atoms relaxed under strains of about 1%): C₁₁ = 58.0, C₁₂ = 42.4, C₄₄ = 20.5.", "A polycrystal, by Hill's mean: bulk modulus 47.6 GPa, shear modulus 13.9 GPa, Young's modulus 38.1 GPa, Poisson's ratio 0.37."]}, "run_times": {"this_calculation": ["The learned potential PET-OMat, finite-difference Hessian to precondition DFT's relaxation, 2 runs (2 atoms): 9 to 12 s each on 4 vCPUs (AMD EPYC).", "VASP, revTPSS relaxation in a fixed cell for the elastic constants, 2 runs (2 atoms, 1,024 k-points, 3 steps): 90 s to 1.9 min each on 16 vCPUs (AMD EPYC).", "Together these used 56 vCPU-minutes."]}}